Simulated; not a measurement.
{"formula": "Y2C", "space_group": "R-3m", "property": "relaxed structure and ground state", "method": {"name": "optB86b-vdW", "program": "VASP 6.6.1", "in_general": "The crystal is relaxed with density functional theory in VASP, a plane-wave PAW code, using optB86b-vdW, a nonlocal van der Waals functional, with spin. DFT starts from a learned potential's guess (PET-MAD or PET-OMat) where that lies near the starting structure, and from the starting structure too where the guess goes far. A few collinear magnetic orders are tried wherever a moment survives, and the relaxation keeps the starting symmetry unless such an order lowers it. All this is at 0 K, for perfectly ordered crystals, without zero-point energy, spin–orbit coupling or a Hubbard U. VASP gives the energies, forces and stresses, and our own optimiser moves the atoms and the cell, with the stress corrected for the finite cutoff."}, "caution": "Some of these results are doubtful; see the notes after them.", "values": {"volume_Å3_per_atom": 22.5, "density_g_per_cm3": 4.67, "formation_energy_eV_per_atom": -0.374, "band_gap_eV": 0.0, "magnetic_order": "ferromagnetic", "net_spin_moment_μB_per_formula_unit": 0.34, "largest_atomic_spin_moment_μB": 0.03}, "structure": {"cell": {"a": 3.585, "c": 18.187}, "sites": [["Y", "6c", 0, 0, 0.2594], ["C", "3a", 0, 0, 0]], "relaxed_in": "optB86b-vdW", "starting_structure": "a measured one from the Crystallography Open Database", "before_relaxation": {"space_group": "R-3m", "cell": {"a": 3.625, "c": 17.964}, "sites": [["Y", "6c", 0, 0, 0.2579], ["C", "3a", 0, 0, 0]]}}, "measured": ["Measured at an unlisted temperature: a = 3.625 Å and c = 17.964 Å (Maehlen et al., Journal of Alloys and Compounds 351, 151, 2003; COD 1531888). The relaxed volume is 1.0% smaller. In the measured cell, the relaxed fractional coordinates put every atom within 0.03 Å of its measured place."], "notes_on_the_results": {"notes": ["Relaxed Y₂C: space group R-3m, 3 atoms in the primitive cell, 22.50 Å³ per atom, 4.67 g/cm³", "Neighbours: Y has 3 C at 2.47 Å and 9 Y (3 at 3.39 and 6 at 3.59 Å). C has 6 Y at 2.47 Å [CY₆ octahedron, angles 87 to 93°].", "The strongest bonds, judged by their lengths, form layers, and the shortest contact between those is Y–Y at 3.96 Å.", "Formation energy: −0.374 eV per atom, from hcp Y (space group P6_3/mmc) and graphite (space group P6_3/mmc).", "Magnetism: undecided, since the lowest states are too close to rank with confidence. One has no moments, and the results here are for another, which is ferromagnetic, with a net moment of 0.34 μB per formula unit (μ₀M = 0.058 T). The moments within atomic spheres, whose radii are about 0.4 of each atom's shortest bond and so grow with it, are Y 0.03 μB. DFT often gives a metal weak moments that the real one lacks, so these may not be real.", "This is the lowest state found from seven collinear starts. On the structure relaxed from parallel spins, rougher runs with fewer k-points give the states these energies in meV per Y: parallel, −4.2; no moments, 0. Orders with opposed moments between the atoms aren't ranked here, and may lie closer. With each relaxed and with the full k-points, the state without moments lies 3.8 meV per Y higher. Most of the moment lies outside the spheres of the atoms that count as magnetic, so these energies aren't couplings between those atoms' spins, and aren't counted as such.", "Band gap (optB86b-vdW): none, so it is a metal. The density of states at the Fermi level, averaged over about 0.1 eV, is 0.63 per eV per atom. Its spin polarisation is 14%, in favour of the minority spin."]}, "run_times": {"this_calculation": ["VASP, optB86b-vdW single point, 9 runs (light settings): from 15 s (3 atoms, 64 k-points, spin-polarised) to 1.9 min (6 atoms, 196 k-points, spin-polarised) on 16 vCPUs (AMD EPYC), summing to 7.3 min.", "The learned potential PET-OMat, finite-difference Hessian to precondition DFT's relaxation, 3 runs (3 atoms): 9 to 14 s each on 4 vCPUs, summing to 33 s.", "VASP, optB86b-vdW relaxation, 3 runs (3 atoms): from 48 s (256 k-points, 4 steps) to 4.7 min (1,728 k-points, spin-polarised, 3 steps) on 16 vCPUs, summing to 7.7 min.", "VASP, optB86b-vdW single point with band energies (3 atoms, 1,728 k-points, bands at 180 k-points, spin-polarised): 81 s on 16 vCPUs (AMD EPYC).", "Together these used 4.4 vCPU-hours."]}}